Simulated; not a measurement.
{"formula": "Sr3Hf2VO9", "space_group": "C2/m", "property": "band gap", "method": {"name": "HSE06, without phonons or spin–orbit coupling, but for the values that name the coupling", "program": "dft", "known_error": "In our tests on seven magnetic oxides of Ti or V, HSE06's gap was 0.9 to 2.2 eV wider than the measured one."}, "notes": ["Whether the gap is direct is judged in the zone of the magnetic cell, which is twice as large as the crystal's primitive cell and folds its bands.", "Excitations within a partly filled d shell can absorb light far below this gap.", "That is with the moments along c, and is only an estimate, since a magnet's band edges may be other states in the two methods.", "The remaining notes are on the crystal's structure and ground state.", "r²SCAN+U can choose the wrong magnetic order, or give one to a crystal that really has none.", "A U can give moments to a compound with one d electron that really has none, as it does the metal SrVO₃, and VO₂, whose ions really pair.", "With a U, an order of the d orbitals can distort a crystal far more than it really does."], "structure": {"cell": {"a": 9.811, "b": 5.729, "c": 6.98, "beta": 91.06}, "sites": [["Sr", "2a", 0, 0, 0], ["Sr", "4i", 0.3338, 0, 0.3355], ["Hf", "4i", 0.3313, 0, 0.8251], ["V", "2c", 0, 0, 0.5], ["O", "2b", 0, 0.5, 0], ["O", "4e", 0.25, 0.25, 0], ["O", "4i", 0.143, 0, 0.6767], ["O", "8j", 0.0948, 0.2451, 0.3509]], "relaxed_in": "r²SCAN+U (U = 1 eV on V)", "starting_structure": "a calculated one from the Alexandria database"}, "values": {"band_gap_eV": 2.71, "gap_type": "direct", "least_direct_gap_eV": 2.71, "band_gap_with_spin_orbit_eV": 2.71, "sizes_of_the_largest_moments_within_atomic_spheres_μB": {"V": 0.77}}, "ground_state": {"method": "r²SCAN+U", "program": "dft", "energy_above_hull_meV_per_atom": 34, "band_gap_eV": 1.14, "band_gap_with_spin_orbit_eV": 1.14, "magnetic_order": "antiferromagnetic"}, "notes_on_the_results": {"notes": ["Spin–orbit coupling doesn't change the gap in r²SCAN+U on this structure, and so is taken not to change HSE06's.", "The remaining notes are on the crystal's structure and ground state.", "The crystal's relaxation began in space group P-3m1 with 15 atoms in the primitive cell, and didn't keep that symmetry."]}, "run_times": {"this_property": ["HSE06 single point with band energies (30 atoms, 24 k-points, bands at 4 k-points, spin-polarised): 3.1 min on 16 vCPUs (AMD EPYC)."]}}